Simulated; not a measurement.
{"property": "hyperfine couplings of a paramagnetic defect, as ESR and ENDOR would see them", "host": "bixbyite Y₂O₃", "formula": "Y2O3", "defect": "an interstitial H", "symbol": "H_i", "charge": 0, "spin_S": "1/2", "method": "Every coupling is calculated by DFT, and not measured, in the plane-wave PAW program VASP 6.6.1 (a patched build), with the tensors as in Szász, Hornos, Marsman and Gali (Phys. Rev. B 88, 075202). Each is under its method's name: the screened hybrid HSE06; DD-PBE0, an unscreened hybrid with a share of 1/ε∞ = 0.267 of exact exchange (with ε∞ from r²SCAN in our DFT code); the meta-GGA r²SCAN; or the GGA PBEsol. With less exact exchange a trapped carrier tends to spread further. The cell has 160 sites, on r²SCAN's lattice from our DFT code, with the Γ point alone, a cutoff of 400 eV and the PAW files H, O and Y_sv. The starting structure and the spin came from an earlier search over sites, shapes and spins, in r²SCAN and HSE06 in our DFT code. HSE06 relaxed it at that spin, aiming at forces under 0.05 eV/Å. Each method was then made self-consistent at that one structure and spin, from HSE06's orbitals. The contact term includes VASP's perturbative term for the core's polarisation at O, which VASP finds with a GGA's potential in every method. It leaves out the frozen core's polarisation at Y. The calculation is scalar-relativistic, with no spin–orbit coupling, and so has no g shift and no orbital term. It has no vibrations either. Nuclear spins, moments and abundances are from EasySpin's table, after Stone (IAEA INDC(NDS)-0658 and 0650).", "lab_check": "For nuclei other than transition-metal guests' own, the method passed its check against 73 measured couplings of 45 centres: HSE06's median error in a coupling's size was 7%, with 65 within 30%. DD-PBE0's was 7%, r²SCAN's 10% and PBEsol's 19%. HSE06's median error in 16 measured quadrupole couplings' sizes was 8%, and 58 of 71 centres had the point group of their source's model. Signs weren't checked, and many of the measured values were read from abstracts or from others' tables. Another 8 measured centres have no finished calculation.", "known_error": "In tests in HSE06 on a few centres, the largest coupling of the atom with the most spin changed by up to 7% in a cell twice as large (5 centres, in SiC, AlN, Si₃N₄ and HfO₂), by up to 3% with a higher cutoff and finer grids (9 centres), and by under 1% when relaxed further (10). In the first two of those tests, weaker couplings changed by up to 11% and 6%. All of those were at the Γ point. For five more centres in smaller cells of InGaZnO₄, In₂O₃ and ZnO, three of them at a mean-value point, the higher cutoff and finer grids changed none by over 4%. In narrower gaps the spin reaches further, and the errors are larger: for Se⁺ in Si, in PBEsol, 512 sites on a mesh changed the nearest Si's coupling by about 20%, and a weaker one by over a factor of two. Each PAW file was tested on a few small radicals or free ions, against all-electron X2C in PySCF in the same functional, with the coupling's operator by our own code. Each isotope below has VASP's error in a for the worst test with s-like spin, and for the worst with pure p or d spin, whose a comes from polarisation alone, where there was such a test. Those errors are percentages of the all-electron HSE06 value, and a positive one lies on the side away from zero. With p or d spin, much of r²SCAN's and PBEsol's difference from HSE06 in a is this error in the core's treatment, so b and the atoms' spins compare the functionals more fairly. The field gradients weren't tested in that way. Quadrupole couplings of B, Zn, Ga, Ge and In may be somewhat off. Searching 61 defects again, with three times the random moves, found a lower state at 7 of their 183 stable charges (4%).", "definitions": "Couplings are for H = S·A·I, with the state's whole spin S, and include the sign of the isotope's magnetic moment. The isotropic part a is the contact term. The axial part b is half of the dipolar principal value of largest size, so an axial tensor has a + 2b along its axis and a − b across it. At g = 2, 28.0 MHz splits a line by 1 mT. Vzz is the electric field gradient's principal value of largest size, and η is |Vxx − Vyy|/|Vzz|. In the methods other than HSE06, b and Vzz are from the principal values whose axes lie nearest to HSE06's. An atom's spin is the net spin, in electrons, of all the space that is nearer to it than to any other atom, so a vacancy's is shared among its neighbours. The parts by angular momentum are those within its PAW sphere, which misses much of a diffuse orbital and can take in some of a neighbour's. Places are in Å from the defect's middle. They and the axes are in the Cartesian frame of the primitive cell below. A small v is a vacancy.", "notes": ["In the search this charge was never the lowest, at any Fermi level in the gap, so it would be seen only out of equilibrium, as after light or irradiation."], "structure_in_HSE06": {"in_words": "One H lies between the sites, with 6 O at 2.43 to 2.51 Å and 4 Y at 2.44 to 2.48 Å.", "atoms_as_element_x_y_z_spin": ["H 0.00 0.00 0.00 0.63", "O -2.40 -0.06 0.41 0.07", "O 0.41 2.40 0.06 0.07", "O 0.06 -0.41 -2.40 0.07", "Y -1.20 1.56 1.44 0.00", "Y -1.56 -1.44 -1.20 0.00", "Y 1.44 1.20 -1.56 0.00", "Y 1.43 -1.43 1.43 0.00", "O -0.05 -0.06 2.51 0.05", "O 0.06 -2.51 -0.06 0.05", "O 2.51 0.05 0.06 0.05"]}, "spin_on_all_atoms_by_element": {"HSE06": {"H": 0.62, "O": 0.38, "Y": 0.0}, "DD-PBE0": {"H": 0.63, "O": 0.37, "Y": 0.0}, "r²SCAN": {"H": 0.58, "O": 0.41, "Y": 0.0}, "PBEsol": {"H": 0.52, "O": 0.46, "Y": 0.02}}, "isotopes": {"¹H": {"I": "1/2", "γ/2π_MHz/T": 42.577, "natural_abundance_percent": 99.9885, "tests_on_radicals": {"with s-like spin": {"all_electron_a_in_HSE06_MHz": 1440, "VASP's_error_percent": {"HSE06": 0, "r²SCAN": 1, "PBEsol": 0}}}}, "¹⁷O": {"I": "5/2", "γ/2π_MHz/T": -5.774, "Q_barn": -0.0256, "natural_abundance_percent": 0.038, "tests_on_radicals": {"with s-like spin": {"all_electron_a_in_HSE06_MHz": -275, "VASP's_error_percent": {"HSE06": 3, "r²SCAN": 15, "PBEsol": 6}}, "with pure p spin": {"all_electron_a_in_HSE06_MHz": -58.8, "VASP's_error_percent": {"HSE06": 5, "r²SCAN": 69, "PBEsol": 19}}, "VASP's_error_in_b_in_HSE06_percent": 2}}, "⁸⁹Y": {"I": "1/2", "γ/2π_MHz/T": -2.095, "natural_abundance_percent": 100.0, "tests_on_radicals": {"with pure d spin": "none", "with s-like spin": {"all_electron_a_in_HSE06_MHz": -782, "VASP's_error_percent": {"HSE06": 3, "r²SCAN": 4, "PBEsol": 3}}, "VASP's_error_in_b_in_HSE06_percent": 8}}}, "about_the_shells": "No symmetry was imposed on the runs. The approximate point group has those of the crystal's operations that keep the nearby atoms within 0.07 Å (0.2 Å in a flexible network, if its bonds match), and the main spins and their couplings within 15%, in HSE06 or on a mesh if one was run. Spins and tensors are averaged over it, since the supercell and its k-point often have less symmetry than the defect. Where they split like nuclei by more than that, the group found is too low. A shell is the nuclei of one element that lie about as far from the defect's middle and whose principal values match within about 5% of the largest, by symmetry or by chance. Its values are their mean, and its place, neighbours and axis are those of one of them. Only the defect's own atoms, those with the most spin and the most strongly coupled are given, and none that lies nearly as close to the defect's image in the next cell. The values are for one frozen structure, whose spin can be gathered on fewer atoms than ESR finds. A real centre that hops or tunnels between like distortions shows their average, and one on another of the host's sites may differ.", "approximate_point_group": "C3", "shells": [{"nucleus": "¹H", "count": 1, "role": "the defect's own and the one with the most spin in HSE06", "place_Å": "0.00 0.00 0.00", "neighbours": "6 O at 2.43 to 2.51 Å and 4 Y at 2.44 to 2.48 Å", "spin_on_each_atom": {"HSE06": 0.625, "DD-PBE0": 0.632, "r²SCAN": 0.584, "PBEsol": 0.522}, "spin_in_its_sphere_in_HSE06": {"s": 0.303}, "isotropic_a_MHz": {"HSE06": 1135, "DD-PBE0": 1150, "r²SCAN": 1104, "PBEsol": 911}, "axial_b_MHz": {"HSE06": 0.85, "DD-PBE0": 0.85, "r²SCAN": 0.85, "PBEsol": 0.7}, "principal_values_in_HSE06_MHz": [1137, 1135, 1135]}, {"nucleus": "¹⁷O", "count": 3, "place_Å": "0.41 2.40 0.06", "from_the_nearest_atom_with_the_most_spin_Å": 2.44, "neighbours": "4 Y at 2.26 to 2.32 Å and 1 H at 2.44 Å", "spin_on_each_atom": {"HSE06": 0.07, "DD-PBE0": 0.069, "r²SCAN": 0.076, "PBEsol": 0.08}, "spin_in_its_sphere_in_HSE06": {"s": 0.003, "p": 0.063}, "isotropic_a_MHz": {"HSE06": -19.1, "DD-PBE0": -19.4, "r²SCAN": -22.2, "PBEsol": -14.3}, "core's_part_of_a_in_HSE06_MHz": 10.2, "axial_b_MHz": {"HSE06": -12.2, "DD-PBE0": -12.1, "r²SCAN": -13.0, "PBEsol": -12.7}, "principal_values_in_HSE06_MHz": [-43.4, -7.02, -6.9], "axis_of_b_in_HSE06": "0.21 0.98 0.06", "quadrupole_coupling_eQVzz/h_MHz": {"HSE06": -1.08, "DD-PBE0": -1.08, "r²SCAN": -1.14, "PBEsol": -1.09}, "η_in_HSE06": 0.68}, {"nucleus": "¹⁷O", "count": 3, "place_Å": "2.51 0.05 0.06", "from_the_nearest_atom_with_the_most_spin_Å": 2.51, "neighbours": "4 Y at 2.26 to 2.32 Å and 1 H at 2.51 Å", "spin_on_each_atom": {"HSE06": 0.048, "DD-PBE0": 0.047, "r²SCAN": 0.052, "PBEsol": 0.057}, "spin_in_its_sphere_in_HSE06": {"s": 0.002, "p": 0.044}, "isotropic_a_MHz": {"HSE06": -13.2, "DD-PBE0": -13.4, "r²SCAN": -15.3, "PBEsol": -9.97}, "core's_part_of_a_in_HSE06_MHz": 7.11, "axial_b_MHz": {"HSE06": -8.56, "DD-PBE0": -8.49, "r²SCAN": -9.14, "PBEsol": -9.06}, "principal_values_in_HSE06_MHz": [-30.3, -4.7, -4.61], "axis_of_b_in_HSE06": "1.00 0.03 -0.01", "quadrupole_coupling_eQVzz/h_MHz": {"HSE06": -1.0, "DD-PBE0": -1.0, "r²SCAN": -1.04, "PBEsol": -1.03}, "η_in_HSE06": 0.52}, {"nucleus": "⁸⁹Y", "count": 4, "place_Å": "-1.56 -1.44 -1.20", "from_the_nearest_atom_with_the_most_spin_Å": 2.44, "neighbours": "6 O at 2.26 to 2.33 Å and 1 H at 2.44 Å", "spin_on_each_atom": {"HSE06": -0.002, "DD-PBE0": -0.002, "r²SCAN": -0.003, "PBEsol": 0.0}, "spin_in_its_sphere_in_HSE06": {"s": -0.002, "p": -0.003, "d": -0.002, "f": 0.003}, "isotropic_a_MHz": {"HSE06": 7.86, "DD-PBE0": 7.98, "r²SCAN": 7.87, "PBEsol": 5.63}, "axial_b_MHz": {"HSE06": -0.32, "DD-PBE0": -0.32, "r²SCAN": -0.24, "PBEsol": -0.25}, "principal_values_in_HSE06_MHz": [8.21, 8.14, 7.22], "axis_of_b_in_HSE06": "0.47 0.69 0.55"}, {"nucleus": "⁸⁹Y", "count": 3, "place_Å": "-3.87 -1.45 1.45", "from_the_nearest_atom_with_the_most_spin_Å": 4.38, "neighbours": "6 O at 2.27 to 2.29 Å", "spin_on_each_atom": {"HSE06": 0.002, "DD-PBE0": 0.001, "r²SCAN": 0.002, "PBEsol": 0.003}, "spin_in_its_sphere_in_HSE06": {"p": 0.002, "d": 0.001, "f": 0.001}, "isotropic_a_MHz": {"HSE06": -2.79, "DD-PBE0": -2.76, "r²SCAN": -3.45, "PBEsol": -3.95}, "axial_b_MHz": {"HSE06": -0.43, "DD-PBE0": -0.42, "r²SCAN": -0.51, "PBEsol": -0.56}, "principal_values_in_HSE06_MHz": [-3.67, -2.37, -2.35], "axis_of_b_in_HSE06": "0.65 0.63 -0.43"}, {"nucleus": "⁸⁹Y", "count": 3, "place_Å": "4.10 0.86 1.45", "from_the_nearest_atom_with_the_most_spin_Å": 4.43, "neighbours": "6 O at 2.25 to 2.33 Å", "spin_on_each_atom": {"HSE06": 0.001, "DD-PBE0": 0.001, "r²SCAN": 0.001, "PBEsol": 0.002}, "spin_in_its_sphere_in_HSE06": {"p": 0.001, "d": 0.001}, "isotropic_a_MHz": {"HSE06": -1.82, "DD-PBE0": -1.81, "r²SCAN": -2.18, "PBEsol": -2.47}, "axial_b_MHz": {"HSE06": -0.24, "DD-PBE0": -0.24, "r²SCAN": -0.26, "PBEsol": -0.29}, "principal_values_in_HSE06_MHz": [-2.31, -1.6, -1.57], "axis_of_b_in_HSE06": "0.73 0.32 0.60"}, {"nucleus": "⁸⁹Y", "count": 3, "place_Å": "3.75 -1.44 -1.21", "from_the_nearest_atom_with_the_most_spin_Å": 4.2, "neighbours": "6 O at 2.25 to 2.33 Å", "spin_on_each_atom": {"HSE06": 0.0, "DD-PBE0": 0.0, "r²SCAN": 0.0, "PBEsol": 0.001}, "isotropic_a_MHz": {"HSE06": -0.33, "DD-PBE0": -0.33, "r²SCAN": -0.34, "PBEsol": -0.44}, "axial_b_MHz": {"HSE06": -0.12, "DD-PBE0": -0.12, "r²SCAN": -0.13, "PBEsol": -0.16}, "principal_values_in_HSE06_MHz": [-0.57, -0.22, -0.19], "axis_of_b_in_HSE06": "-0.58 0.59 0.57"}, {"nucleus": "⁸⁹Y", "count": 3, "place_Å": "-0.86 3.87 -1.21", "from_the_nearest_atom_with_the_most_spin_Å": 4.14, "neighbours": "6 O at 2.25 to 2.32 Å", "spin_on_each_atom": {"HSE06": 0.0, "DD-PBE0": 0.0, "r²SCAN": 0.0, "PBEsol": 0.001}, "isotropic_a_MHz": {"HSE06": -0.18, "DD-PBE0": -0.18, "r²SCAN": -0.22, "PBEsol": -0.3}, "axial_b_MHz": {"HSE06": -0.17, "DD-PBE0": -0.17, "r²SCAN": -0.2, "PBEsol": -0.22}, "principal_values_in_HSE06_MHz": [-0.53, -0.02, 0.02], "axis_of_b_in_HSE06": "0.69 -0.56 0.45"}], "agreement_between_methods": {"about": "Each is against HSE06. The overlap is 1 − Σ|s − s′|/Σ(|s| + |s′|) over all atoms, and is 1 where their spins are the same. The counts and the mean are over the shells above that have a principal value of 5 MHz or more in HSE06, and the mean is of the changes' sizes, in the principal value whose axis lies nearest to that of HSE06's largest. DD-PBE0 has nearly HSE06's share of exact exchange in this host, so their agreement is little test.", "DD-PBE0": {"overlap_of_the_atoms'_spins": 0.99, "shells_with_the_same_sign_of_a": "4 of 4", "same_strongest_shell": true, "mean_change_in_the_largest_principal_value_percent": 1}, "r²SCAN": {"overlap_of_the_atoms'_spins": 0.96, "shells_with_the_same_sign_of_a": "4 of 4", "same_strongest_shell": true, "mean_change_in_the_largest_principal_value_percent": 6}, "PBEsol": {"overlap_of_the_atoms'_spins": 0.9, "shells_with_the_same_sign_of_a": "4 of 4", "same_strongest_shell": true, "mean_change_in_the_largest_principal_value_percent": 16}}, "host_crystal": {"space_group": "Ia-3", "primitive_cell_Å": ["5.3045 5.3045 5.3045", "5.3045 -5.3045 -5.3045", "-5.3045 5.3045 -5.3045"], "supercell_matrix": [[-1, 1, 0], [0, -1, 1], [1, 2, 1]], "nearest_image_Å": 15}, "run_times": ["a rough start in PBEsol or PBEsol+U, an HSE06 relaxation, and the couplings in HSE06 and then in the three other methods, in VASP (161 atoms): 5,166 s on 32 vCPUs (AMD EPYC)."]}